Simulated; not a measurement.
{"subject": "Diffusion of one Ta adatom on Pd(111)", "series": ["Adatoms on Pd(111), in which the adatom changes", "Ta adatoms on metals' close-packed faces, in which the substrate's metal changes"], "substrate": "The cell has Pd₆₄ and one adatom, in 10.96 × 10.96 Å at 60°, and is 22.1 Å high. It was cut from the fcc crystal (a = 3.875 Å in PBEsol), with close-packed rows along x, and its lowest 32 atoms are held. The clean slab was relaxed in each semilocal method, also from one random shake, which found nothing lower by over 0.02 eV. No other reconstruction was tried, whatever the real face does.", "method": {"PBEsol": "Plane-wave PAW in the DFT code, with a cutoff of 420 eV (the middle of a smooth one), 3 × 3 k-points centred on Γ, Gaussian smearing of 0.15 eV extrapolated to zero, and a dipole correction. Sites and saddles were run without spin, unless a test of each found a lower magnetic state. Each site and saddle is converged to 0.03 eV/Å on DFT's own forces, and each saddle's DFT curvature along its path is negative or nearly zero, unless a doubt says otherwise. Forces had an SCF tolerance of 1e-6 eV an atom, which is looser than the default. Each energy had the default, and the program's search for lower electronic states. In a magnetic slab that search keeps the order of the slab's moments.", "r²SCAN+rVV10": "Converged in the same way at its own lattice constant (+0.4%), with a cutoff of 450 eV. PBEsol's points didn't give its barriers, so it had a search of its own, from those paths.", "RPBE": "Converged in the same way at its own lattice constant (+2.7%), with a cutoff of 420 eV. PBEsol's points didn't give its barriers, so it had a search of its own, from those paths.", "search": "The learned potential PET-MAD-S v1.6.0 and then PET-OMAD-S v1.0.0, corrected to this case's 22 PBEsol points, proposed the structures. From 6 unlike places it found 3 sites and traced 2 paths between sites, and 4 exchanges with one surface atom, of which DFT followed the lowest if it came within about 0.6 eV of the hops. Every energy here is DFT's, but which sites a saddle joins, and the stability of each point in other directions, rest on that corrected potential. An exchange that DFT didn't follow can still end far below the adatom's lowest site.", "left_out": "The energies have no zero-point or thermal part, and no spin–orbit coupling. The cell is neutral, and the surface has no defects but those named."}, "known_errors": ["Against 87 measured barriers on flat faces, mostly of metals, r²SCAN+rVV10's median error is 26% (0.08 eV), more often too high than too low, which misses our mark of 20%. Between cases that share an adatom or a substrate and differ by over 0.1 eV, it has the right order in 169 of 186 pairs, with a mean error of 47% of the mean difference. The measurements have errors too, and those of different laboratories sometimes differ severalfold. On the 67 that all three have, the median errors are 25% in r²SCAN+rVV10, 26% in PBEsol and 19% in RPBE.", "Against 26 measured adsorption energies of metal atoms, nearly all on metals, r²SCAN+rVV10's median error is 26% (0.53 eV; always guessing the measured median gives 15%), and it binds too strongly in 21. That misses our mark of 10%.", "A harder search from other starts, begun on another potential, was made for 24 random cases of this sort. It changed none of 31 barriers by over 0.03 eV, and 2 more had a value in only one of the searches. Rearranged structures are only met by chance, and it met one over 0.1 eV below the usual search's lowest in 1 of those cases. In one its lowest site was 1.6 eV (20%) higher.", "In 15 random cases on flat metals, two more layers with a finer k-mesh and more vacuum changed barriers by a mean of 0.01 eV (2% of their mean size) and at most 0.03 eV, and adsorption energies by a mean of 0.04 eV (1% or less of their mean size) and at most 0.14 eV. In 1 case the larger cell gave no barrier. In one more the two cells' lowest sites were unlike structures, 2.8 eV apart.", "In 11 random cases on flat metals, a wider cell changed barriers by a mean of 0.01 eV (3% of their mean size) and at most 0.07 eV, and adsorption energies by a mean of 0.04 eV (1% of their mean size) and at most 0.11 eV. In one more the two cells' lowest sites were unlike structures, 1.1 eV apart."], "meanings": "An adsorption energy is from the clean slab and the free atom, and is negative where the atom binds. A barrier for hopping is the highest saddle on the lowest route that was found from the adatom's lowest site to a copy of it, less that site's energy. A structure counts as rearranged, and not as a site, if an atom of the slab has left its place, or if the adatom lies over 2 Å below where it would touch the slab from above (by covalent radii).", "doubts": ["Some of these results are doubtful; see the notes after them."], "energies_eV": {"barrier for hopping, in the easiest direction": {"PBEsol": 0.078, "r²SCAN+rVV10": 0.074, "RPBE": 0.096}, "adsorption energy": {"PBEsol": -8.183, "r²SCAN+rVV10": -7.347, "RPBE": -6.661}}, "agreement_between_methods": ["The barrier for hopping spans 0.022 eV among these 3 methods, or 27% of their mean size.", "The adsorption energy spans 1.522 eV among these 3 methods, or 21% of their mean size.", "They agree on the sign of each energy that more than one of them gives."], "rates_per_second": {"about": "At 25, 100, 250 and 400 °C, for crossing one copy of that saddle from the site that its barrier counts from, by transition-state theory with no tunnelling or recrossing. The prefactors haven't been checked against measurements, and an error of 0.1 eV in a barrier changes a rate 49-fold at 25 °C and 5.6-fold at 400 °C.", "hopping, in the easiest direction": {"prefactor": "6.2e12, 7.8e12, 1.1e13, 1.4e13 (assumed to be kT/h, so these rates may be tenfold off or more)", "note": "The barrier is under 3 kT from 25 °C in r²SCAN+rVV10, and from 100 °C in PBEsol and RPBE. The motion is then no longer by separate hops, and the rate is only a scale.", "PBEsol": "3.0e11, 6.9e11, 1.9e12, 3.7e12", "r²SCAN+rVV10": "3.5e11, 7.8e11, 2.1e12, 3.9e12", "RPBE": "1.5e11, 3.9e11, 1.3e12, 2.7e12", "fastest_over_slowest": "2.4, 2, 1.6, 1.5"}}, "routes_in_PBEsol": {"barrier for hopping, in the easiest direction": "Routes of this height span the whole plane. On the corrected potential one of them has 4 moves, of 0.7, 0.8, 0.8 and 0.7 Å, and advances by (-1.4, 2.4) Å."}, "sites_and_saddles_in_PBEsol": {"lowest site": {"place": "an hcp hollow (above an atom of the second layer)", "nearest_neighbours_A": "3 Pd at 2.31", "height_over_the_clean_slab's_outermost_atom_A": 1.55, "most_displaced_atom_of_the_slab": "Pd, by 0.16 Å", "adatom's_Bader_charge_e": 1.18, "adatom's_Hirshfeld_moment_muB": 0.0, "change_in_the_work_function_eV": -0.88, "atoms_around_the_adatom_A": "Ta 0.00 0.00 0.00; Pd -1.51 0.87 -1.51; Pd 1.51 0.87 -1.51; Pd 0.00 -1.74 -1.51; Pd 0.00 3.16 -1.50; Pd -2.74 -1.59 -1.50; Pd 2.74 -1.59 -1.50; Pd 0.00 0.00 -3.73"}, "saddle of the hop": {"energy_over_the_lowest_site_eV": 0.078, "place": "0.3 Å from an fcc hollow (above no atom of the second layer)", "nearest_neighbours_A": "2 Pd at 2.28, 1 Pd at 2.38", "height_over_the_clean_slab's_outermost_atom_A": 1.54, "most_displaced_atom_of_the_slab": "Pd, by 0.23 Å", "adatom's_Bader_charge_e": 1.19, "adatom's_Hirshfeld_moment_muB": 0.0, "change_in_the_work_function_eV": -0.84, "adatom's_rough_share_of_the_motion_along_the_path": 0.43, "atoms_around_the_adatom_A": "Ta 0.00 0.00 0.00; Pd 1.21 -1.15 -1.56; Pd -0.39 1.62 -1.56; Pd -1.70 -0.98 -1.35; Pd 2.34 1.35 -1.38; Pd -3.09 1.41 -1.51; Pd -0.32 -3.39 -1.51; Pd 1.05 0.61 -3.73; Pd -1.68 0.61 -3.75; Pd -0.32 -1.76 -3.75"}, "other site 1": {"energy_over_the_lowest_site_eV": 0.026, "place": "a bridge", "nearest_neighbours_A": "2 Pd at 2.28, 1 Pd at 2.52, 1 Pd at 2.61", "height_over_the_clean_slab's_outermost_atom_A": 1.51, "most_displaced_atom_of_the_slab": "Pd, by 0.30 Å", "adatom's_Bader_charge_e": 1.21, "adatom's_Hirshfeld_moment_muB": 0.0, "change_in_the_work_function_eV": -0.83, "atoms_around_the_adatom_A": "Ta 0.00 0.00 0.00; Pd 1.64 0.09 -1.59; Pd -1.64 0.09 -1.59; Pd 0.00 -2.18 -1.28; Pd 0.00 2.29 -1.25; Pd 0.00 -0.71 -3.70; Pd 2.79 -2.33 -1.49; Pd -2.79 -2.33 -1.49; Pd 2.79 2.49 -1.49; Pd -2.79 2.49 -1.49"}, "other site 2": {"energy_over_the_lowest_site_eV": 0.044, "place": "an fcc hollow (above no atom of the second layer)", "nearest_neighbours_A": "3 Pd at 2.30", "height_over_the_clean_slab's_outermost_atom_A": 1.56, "most_displaced_atom_of_the_slab": "Pd, by 0.18 Å", "adatom's_Bader_charge_e": 1.19, "adatom's_Hirshfeld_moment_muB": 0.0, "change_in_the_work_function_eV": -0.86, "atoms_around_the_adatom_A": "Ta 0.00 0.00 0.00; Pd -1.51 -0.87 -1.50; Pd 0.00 1.75 -1.50; Pd 1.52 -0.87 -1.50; Pd 0.00 -3.17 -1.51; Pd -2.74 1.58 -1.51; Pd 2.74 1.58 -1.51; Pd -1.36 0.79 -3.76; Pd 0.00 -1.57 -3.76; Pd 1.37 0.79 -3.76"}}, "in_the_other_searches": {"r²SCAN+rVV10": {"lowest site": {"place": "a bridge", "nearest_neighbours_A": "2 Pd at 2.28, 1 Pd at 2.52, 1 Pd at 2.56", "size_of_the_adatom's_moment_muB": 0.13}, "saddle of the easiest hop": {"place": "0.3 Å from an fcc hollow (above no atom of the second layer)", "nearest_neighbours_A": "2 Pd at 2.28, 1 Pd at 2.37", "size_of_the_adatom's_moment_muB": 0.16}}, "RPBE": {"lowest site": {"place": "a bridge", "nearest_neighbours_A": "2 Pd at 2.32, 1 Pd at 2.55, 1 Pd at 2.58", "size_of_the_adatom's_moment_muB": 0.06}, "saddle of the easiest hop": {"place": "0.3 Å from an fcc hollow (above no atom of the second layer)", "nearest_neighbours_A": "2 Pd at 2.32, 1 Pd at 2.39", "size_of_the_adatom's_moment_muB": 0.08}}}, "clean_surface": {"work_function_eV": {"PBEsol": 5.4, "r²SCAN+rVV10": 5.29, "RPBE": 5.04}, "top_layer's_d_band_centre_from_the_Fermi_level_eV": {"PBEsol": {"Pd": -1.79}}, "largest_Hirshfeld_moment_of_an_atom_muB": {"PBEsol": 0.0, "r²SCAN+rVV10": 0.5, "RPBE": 0.41}}, "free_atom": {"moment_muB": {"PBEsol": 3.0, "r²SCAN+rVV10": 3.0, "RPBE": 3.0}}, "notes_on_the_results": {"doubts": ["For the lowest site and saddle of the hop, the program warned in RPBE that it couldn't confirm the electronic state as the lowest.", "The clean slab is magnetic in r²SCAN+rVV10 (up to 0.50 μB on an atom) and RPBE (up to 0.41 μB on an atom), but not in PBEsol. That magnetism may be an error of the functional, which its values then carry."]}, "run_times": ["r²SCAN+rVV10 relaxation of a bulk metal in the DFT code (1 atoms): 9 s on 8 vCPUs (AMD EPYC).", "r²SCAN+rVV10 relaxation of a clean slab (64 atoms): 696 s on 16 vCPUs (AMD EPYC).", "PBEsol relaxation of a bulk metal in the DFT code (1 atoms): 7 s on 8 vCPUs (AMD EPYC).", "PBEsol relaxation of a clean slab, 2 runs (64 atoms): 76 to 222 s each on 16 vCPUs (AMD EPYC).", "search for sites and paths on the learned potential PET-MAD-S v1.6.0 (65 atoms): 163 s on 8 vCPUs (Intel Xeon).", "PBEsol single points that steer the search in the DFT code, 4 runs (65 atoms): 123 to 159 s each on 16 vCPUs (AMD EPYC).", "search for sites and paths on the learned potential PET-OMAD-S v1.0.0, corrected to the DFT points so far, 5 runs (65 atoms): 83 to 399 s each on 8 vCPUs (AMD EPYC, Intel Xeon).", "PBEsol points that settle a minimum, and its search for lower states, in the DFT code, 3 runs (65 atoms): 282 to 868 s each on 16 vCPUs (AMD EPYC, Intel Xeon).", "PBEsol points that settle a saddle, and its search for lower states, in the DFT code, 2 runs (65 atoms): 466 to 2,146 s each on 16 vCPUs (AMD EPYC, Intel Xeon).", "PBEsol single point of a clean slab, with the search for lower states, in the DFT code (64 atoms): 229 s on 16 vCPUs (AMD EPYC).", "PBEsol states of a free atom in the DFT code (1 atoms): 16 s on 8 vCPUs (AMD EPYC).", "r²SCAN+rVV10 single point of a clean slab, with the search for lower states, in the DFT code (64 atoms): 250 s on 16 vCPUs (AMD EPYC).", "r²SCAN+rVV10 states of a free atom in the DFT code (1 atoms): 49 s on 8 vCPUs (AMD EPYC).", "r²SCAN+rVV10 points that settle a minimum, and its search for lower states, in the DFT code, 3 runs (65 atoms): 330 to 689 s each on 16 vCPUs (AMD EPYC).", "r²SCAN+rVV10 points that settle a saddle, and its search for lower states, in the DFT code, 2 runs (65 atoms): 402 to 498 s each on 16 vCPUs (AMD EPYC).", "RPBE relaxation of a bulk metal in the DFT code (1 atoms): 12 s on 8 vCPUs (AMD EPYC).", "RPBE relaxation of a clean slab, 2 runs (64 atoms): 30 to 203 s each on 16 vCPUs (AMD EPYC).", "RPBE single point of a clean slab, with the search for lower states, in the DFT code (64 atoms): 193 s on 16 vCPUs (AMD EPYC).", "RPBE states of a free atom in the DFT code (1 atoms): 17 s on 8 vCPUs (AMD EPYC).", "RPBE points that settle a minimum, and its search for lower states, in the DFT code, 3 runs (65 atoms): 520 to 1,631 s each on 16 vCPUs (AMD EPYC, Intel Xeon).", "RPBE points that settle a saddle, and its search for lower states, in the DFT code, 2 runs (65 atoms): 638 to 754 s each on 16 vCPUs (AMD EPYC, Intel Xeon).", "search for sites and paths on the learned potential PET-OMat-S v1.0.0, corrected to the DFT points so far (65 atoms): 209 s on 8 vCPUs (AMD EPYC)."]}